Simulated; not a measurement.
{"formula": "La3Cu2Sn4", "space_group": "C2/m", "property": "Mössbauer parameters", "of": {"nucleus": "119Sn"}, "method": {"name": "r²SCAN", "program": "dft", "known_error": "In our tests its isomer shifts missed 27 measured ones by 0.12 mm/s on average, and its splittings were typically a quarter off, and too large for tin(II)."}, "notes": ["The parameters are for atoms at rest. Velocities are for the γ ray of 23.87 keV. The splitting has the sign of eQVzz, for the excited level's tabulated quadrupole moment Q of −132 mb (Stone, IAEA, INDC(NDS)-0833, 2021). A site's number counts its element's sites in the structure's order.", "The isomer shift is against CaSnO₃ or SnO₂, from the density at the nucleus by a straight line that is fitted to the measured shifts of 27 sites. How well it ranks similar crystals hasn't been tested.", "Spin–orbit coupling is left out, which can move the gradients at and beside Sn. In our tests it moved some heavy elements' by next to nothing, and Bi's in Bi₂Se₃ by over half.", "Where the asymmetry is near 1, the signs and Vzz's axis say little."], "structure": {"cell": {"a": 11.923, "b": 4.586, "c": 8.995, "beta": 101.89}, "sites": [["La", "2a", 0, 0, 0], ["La", "4i", 0.3422, 0, 0.3342], ["Cu", "4i", 0.3959, 0, 0.7154], ["Sn", "4i", 0.068, 0, 0.3845], ["Sn", "4i", 0.2879, 0, 0.9292]], "relaxed_in": "r²SCAN", "starting_structure": "a calculated one from the Alexandria database"}, "values": {"sites": {"Sn1": {"isomer_shift_mm_per_s": 1.74, "quadrupole_splitting_mm_per_s": -1.29, "Vzz_1e21_V_per_m2": 15.5, "asymmetry": 0.03, "Vzz_axis": "at 65° to its shortest bond (to Cu)"}, "Sn2": {"isomer_shift_mm_per_s": 1.85, "quadrupole_splitting_mm_per_s": 1.39, "Vzz_1e21_V_per_m2": -14.8, "asymmetry": 0.93, "Vzz_axis": "at 86° to its shortest bond (to Cu)"}}, "mean_isomer_shift_mm_per_s": 1.8}, "ground_state": {"method": "r²SCAN", "program": "dft", "energy_above_hull_meV_per_atom": 0, "magnetic_order": "none"}, "notes_on_the_results": {"notes": ["By Löwdin's projections, Sn1's valence shell holds 1.38 s and 3.22 p electrons, of which the p orbital along the axis of Vzz holds 0.90 electrons, and the two across it 1.16 each on average; Sn2's valence shell holds 1.36 s and 3.02 p electrons, of which the p orbital along the axis of Vzz holds 1.17 electrons, and the two across it 0.92 each on average. These counts move charge from anions to cations, so they compare only between sites with like neighbours, and to about 0.03 electron. In our tests such counts followed large changes of a gradient, but not always those of about 10%. In a few test crystals an s electron was worth about +3.6 mm/s of shift, and a p electron −0.4."]}, "run_times": {"this_property": ["r²SCAN single point with electric field gradients, 2 runs (9 atoms): 26 s (784 k-points) and 53 s (1,728 k-points) on 16 vCPUs (AMD EPYC).", "r²SCAN single point (9 atoms, 432 k-points): 24 s on 16 vCPUs (AMD EPYC).", "Together these used 27 vCPU-minutes."]}}